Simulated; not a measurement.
{"formula": "Pb2ZrTiO6", "space_group": "I4mm", "property": "surface energy and band edges", "of": {"face": "(1 1 0)", "terminations": ["ZrTiO4, with Pb2O2 at 2.01 Å beneath it as cut", "Pb2O2, with ZrTiO4 at 2.01 Å beneath it as cut"]}, "method": {"name": "r²SCAN on a slab, with HSE06 for the band edges that are marked so", "program": "dft", "known_error": "In our tests on ten faces, ionisation energies were on average 0.4 eV off in HSE06 and 0.8 in r²SCAN, and up to 1.1 and 1.7 too low (MgO), and seven faces' affinities 0.3 and 0.4 eV off on average, and up to 0.9 and 1.2; the surface energy is untested."}, "notes": ["The cut breaks 17.7 Pb–O (2.53 to 2.89 Å), 3.0 Ti–O (1.98 Å) and 3.0 Zr–O (2.09 Å) bonds per nm², for the two new faces together.", "The slab's two sides differ, so its energy and stress are their means, and any pair of numbers is in the order of the terminations.", "The slab is bare and stoichiometric. A learned potential (PET-OMat) chose its cut and starting positions, from which r²SCAN relaxed it, with its middle held. A reconstruction may have been missed.", "The remaining notes are on the crystal's structure and ground state.", "The gap in r²SCAN is typically 20 to 30% too narrow, by our tests."], "caution": "The crystal's structure or ground state is in some doubt; see the notes after the results.", "values": {"mean_surface_energy_J_per_m2": 0.89, "ionisation_energy_eV": [5.22, 5.05], "electron_affinity_eV": [2.61, 2.44], "ionisation_energy_hse06_eV": [5.58, 5.41], "electron_affinity_hse06_eV": [2.18, 2.0], "mean_tensile_surface_stress_averaged_over_directions_N_per_m": 1.7, "outer_atoms_move_out_from_slab_middle_A": [{"Zr": -0.07, "O": {"least": -0.1, "greatest": 0.03}, "Ti": -0.17}, {"O": -0.04, "Pb": -0.08}]}, "structure": {"cell": {"a": 5.679, "c": 8.428}, "sites": [["Pb", "4b", 0, 0.5, 0], ["Zr", "2a", 0, 0, 0.2235], ["Ti", "2a", 0, 0, 0.7208], ["O", "2a", 0, 0, 0.4527], ["O", "2a", 0, 0, 0.9351], ["O", "8c", 0.2427, 0.2427, 0.6829]], "relaxed_in": "r²SCAN", "starting_structure": "an ordered model of a disordered alloy, made by putting other elements into a structure from the Materials Project or the Crystallography Open Database and relaxing it with the learned potential PET-OMat", "slab": {"atoms": 50, "thickness_A": 20.1, "surface_cell": {"a": 5.82, "b": 5.82, "gamma": 92.8}}}, "ground_state": {"method": "r²SCAN", "program": "dft", "energy_above_hull_meV_per_atom": 31, "magnetic_order": "none"}, "notes_on_the_results": {"notes": ["The values leave out spin–orbit coupling, which takes the crystal's gap from 2.61 to 2.55 eV, and can move both band edges.", "The remaining notes are on the crystal's structure and ground state.", "Another structure of this formula, one from the Materials Project in space group P4mm, lies 10 meV per atom below the crystal."]}, "run_times": {"this_property": ["The learned potential PET-OMat, first guess at the structure, which DFT may not use (10 atoms): 10 s on 4 vCPUs (Intel Xeon).", "The learned potential PET-OMat, screening and relaxations of candidate slabs, 5 runs (at most 128 atoms): from 51 s (1 face) to 14 min (13 faces) on 16 vCPUs, summing to 22 min.", "r²SCAN single point, 16 runs: from 18 s (40 atoms, 12 k-points, cell with vacuum) to 12 min (160 atoms, 30 k-points, cell with vacuum) on 16 vCPUs (AMD EPYC), summing to 33 min.", "r²SCAN single point, 9 runs: from 10 s (10 atoms, 108 k-points) to 37 s (30 atoms, 16 k-points, cell with vacuum) on 4 vCPUs (AMD EPYC), summing to 2.9 min.", "r²SCAN relaxation in a fixed cell, 4 runs (cell with vacuum): from 20 s (30 atoms, 9 k-points, 8 steps) to 63 s (60 atoms, 6 k-points, 12 steps) on 16 vCPUs (AMD EPYC), summing to 2.3 min.", "r²SCAN single point with band energies, 2 runs (cell with vacuum): 43 s (50 atoms, 16 k-points, bands at 24 k-points) and 58 s (60 atoms, 12 k-points, bands at 22 k-points) on 16 vCPUs (AMD EPYC).", "r²SCAN single point with band energies (10 atoms, 75 k-points, bands at 1 k-point): 6 s on 4 vCPUs (AMD EPYC).", "HSE06 single point with band energies (10 atoms, 75 k-points, bands at 4 k-points): 24 s on 16 vCPUs (AMD EPYC).", "HSE06 single point, 2 runs (cell with vacuum): 3.6 min (30 atoms, 9 k-points) and 11 min (40 atoms, 6 k-points) on 16 vCPUs (AMD EPYC).", "Together these used 20 vCPU-hours.", "These runs were for 6 cuts of its faces together."]}}